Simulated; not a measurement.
{"formula": "CeSc2WO8", "space_group": "Cmmm", "property": "electric field gradients and quadrupole couplings", "method": {"name": "r²SCAN", "program": "dft", "known_error": "In our tests on 74 crystals, 83 quadrupole couplings of various elements lay typically 10% from the measured ones, and within 25% four times in five, though small ones can be far off."}, "notes": ["The gradients are for atoms at rest. Vzz is the tensor's principal value of largest size. A coupling is the size of eQVzz/h, for the isotope's tabulated quadrupole moment Q (Stone, IAEA, INDC(NDS)-0833, 2021). A site's number counts its element's sites in the structure's order.", "Spin–orbit coupling is left out, which can move the gradients at and beside Ce and W. In our tests it moved some heavy elements' by next to nothing, and Bi's in Bi₂Se₃ by over half.", "We haven't compared a gradient at W with measurement, so the known error doesn't cover it.", "The remaining notes are on the crystal's structure and ground state.", "The gap in r²SCAN is typically 20 to 30% too narrow, by our tests.", "With spin–orbit coupling a gap in r²SCAN is usually too narrow, so it needn't be nearer the real one than the gap without."], "caution": "Some of these results are doubtful; see the notes after them.", "structure": {"cell": {"a": 6.733, "b": 6.811, "c": 6.61}, "sites": [["Ce", "2a", 0, 0, 0], ["Sc", "4l", 0, 0.5, 0.2569], ["W", "2d", 0, 0, 0.5], ["O", "4g", 0.3143, 0, 0], ["O", "4h", 0.2867, 0, 0.5], ["O", "8n", 0, 0.1918, 0.2877]], "relaxed_in": "r²SCAN", "starting_structure": "a calculated one from the Alexandria database"}, "values": {"sites": {"Ce": {"Vzz_1e21_V_per_m2": 27.5, "asymmetry": 0.27}, "Sc": {"Vzz_1e21_V_per_m2": 2.37, "asymmetry": 0.89, "Vzz_axis": "along a", "isotope": "45Sc", "quadrupole_coupling_size_MHz": 12.6, "highest_NQR_line_MHz": 2.47}, "W": {"Vzz_1e21_V_per_m2": -3.36, "asymmetry": 0.77}, "O1": {"Vzz_1e21_V_per_m2": -0.31, "asymmetry": 0.35, "isotope": "17O", "quadrupole_coupling_size_MHz": 0.194, "highest_NQR_line_MHz": 0.057}, "O2": {"Vzz_1e21_V_per_m2": 2.37, "asymmetry": 0.94, "isotope": "17O", "quadrupole_coupling_size_MHz": 1.47, "highest_NQR_line_MHz": 0.392}, "O3": {"Vzz_1e21_V_per_m2": -2.44, "asymmetry": 0.47, "isotope": "17O", "quadrupole_coupling_size_MHz": 1.51, "highest_NQR_line_MHz": 0.435}}}, "ground_state": {"method": "r²SCAN", "program": "dft", "energy_above_hull_meV_per_atom": 67, "magnetic_order": "none"}, "notes_on_the_results": {"notes": ["Where the asymmetry is near 1, Vzz's sign and axis say little."]}, "run_times": {"this_property": ["r²SCAN single point with electric field gradients (12 atoms, 256 k-points): 11 s on 4 vCPUs (AMD EPYC)."]}}